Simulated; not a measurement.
{"series": "Core levels of the products of the adsorption of fluorinating gases on Si₀.₅Ge₀.₅(100)-(2×1), with one Cl on each dimer atom", "what_changes": "the gas", "about": "These values are gathered from the members' own records, and the series may have further members that aren't given here. A pair of members is compared in the methods that have both. The methods disagree on it if two put it in opposite orders, each by more than any stated margin, and it's otherwise too close to tell if one is within that margin. Signs are counted likewise. A percentage is null where the mean size is within the margin. Agreement between methods doesn't show that they're right.", "quantities": [{"quantity": "F 1s binding energy from the clean face's vacuum level, in eV", "methods_and_checks": ["Plane-wave PAW DFT in VASP 6.6.1, as the difference of total energies with and without a core hole, corrected on a surface for the hole's periodic images. Each functional takes the same structure, which r²SCAN+rVV10 in our DFT code relaxed, mostly from a learned potential's proposal. Each element's binding energies are tied to one measured line, so the functionals' agreement on their size shows little, and it's their changes between members that test them. The runs have a frozen core, and on our test molecules r²SCAN's 2p shifts of Al, Si, P and S were on average 6 to 7% larger than all-electron PySCF's, by up to 0.6 eV, and some metals' were off by as large a share or more. A small shift whose initial- and final-state parts nearly cancel can be off by a larger one. A member with unlike atoms of an element gives the sort that its note names. Unless the quantity names an element, that atom can be of another element from one member to the next, as the one that binds comes first. Outside metals each face has its own zero, its vacuum level, so a change of binding energy between faces includes that of their potentials, and spectra wouldn't show it as it stands. Members can differ in their site and coverage, and their own records have the known errors."], "members": [{"member": "F2", "note": "1s of F, bonded to Si of the surface; the mean of 1 at 691.19 and 1 at 691.54 in r²SCAN", "r²SCAN": 691.36, "HSE06": 691.27, "PBEsol": 691.23}, {"member": "NF3", "note": "1s of F, bonded to Si of the surface", "r²SCAN": 691.55, "HSE06": 691.49, "PBEsol": 691.38}, {"member": "ClF3", "note": "1s of F, bonded to Si of the surface", "r²SCAN": 691.9, "HSE06": 691.81, "PBEsol": 691.75}, {"member": "XeF2", "note": "1s of F, bonded to Si and Ge of the surface; its sort is unchecked against measurements", "r²SCAN": 691.91, "HSE06": 691.85, "PBEsol": 691.73}], "agreement": {"margin": 0.1, "all methods": {"on_each_member's_sign": {"agree": 4, "disagree": 0}, "on_each_pair's_order": {"agree": 5, "disagree": 0, "too_close_to_tell": 1}}, "HSE06 against r²SCAN": {"on_each_member's_sign": {"agree": 4, "disagree": 0}, "on_each_pair's_order": {"agree": 5, "disagree": 0, "too_close_to_tell": 1}, "mean_difference": -0.075, "mean_absolute_difference_as_percent_of_the_mean_size": 0.0, "mean_absolute_difference_in_changes_between_members_as_percent_of_their_mean_size": 6.0}, "PBEsol against r²SCAN": {"on_each_member's_sign": {"agree": 4, "disagree": 0}, "on_each_pair's_order": {"agree": 5, "disagree": 0, "too_close_to_tell": 1}, "mean_difference": -0.157, "mean_absolute_difference_as_percent_of_the_mean_size": 0.0, "mean_absolute_difference_in_changes_between_members_as_percent_of_their_mean_size": 8.5}}}, {"quantity": "shift of the named atom's line from the free molecule's, in eV", "methods_and_checks": ["Plane-wave PAW DFT in VASP 6.6.1, as the difference of total energies with and without a core hole, corrected on a surface for the hole's periodic images. Each functional takes the same structure, which r²SCAN+rVV10 in our DFT code relaxed, mostly from a learned potential's proposal. Each element's binding energies are tied to one measured line, so the functionals' agreement on their size shows little, and it's their changes between members that test them. The runs have a frozen core, and on our test molecules r²SCAN's 2p shifts of Al, Si, P and S were on average 6 to 7% larger than all-electron PySCF's, by up to 0.6 eV, and some metals' were off by as large a share or more. A small shift whose initial- and final-state parts nearly cancel can be off by a larger one. A member with unlike atoms of an element gives the sort that its note names. Unless the quantity names an element, that atom can be of another element from one member to the next, as the one that binds comes first. Outside metals each face has its own zero, its vacuum level, so a change of binding energy between faces includes that of their potentials, and spectra wouldn't show it as it stands. Members can differ in their site and coverage, and their own records have the known errors."], "members": [{"member": "F2", "note": "1s of F, bonded to Si of the surface; the mean of 1 at -5.56 and 1 at -5.21 in r²SCAN; counted from free F2's F bonded to F", "r²SCAN": -5.39, "HSE06": -5.46, "PBEsol": -5.61}, {"member": "NF3", "note": "1s of F, bonded to Si of the surface; counted from free NF3's F bonded to N", "r²SCAN": -3.24, "HSE06": -3.37, "PBEsol": -3.39}, {"member": "ClF3", "note": "2p3/2 of Cl, bonded to Si of the surface; counted from free ClF3's Cl bonded to 3 F", "r²SCAN": -7.4, "HSE06": -7.73, "PBEsol": -7.29}, {"member": "XeF2", "note": "1s of F, bonded to Si and Ge of the surface; counted from free XeF2's F bonded to Xe; its sort is unchecked against measurements", "r²SCAN": 0.57, "HSE06": 0.63, "PBEsol": 0.27}], "agreement": {"margin": 0.1, "all methods": {"on_each_member's_sign": {"agree": 4, "disagree": 0}, "on_each_pair's_order": {"agree": 6, "disagree": 0}}, "HSE06 against r²SCAN": {"on_each_member's_sign": {"agree": 4, "disagree": 0}, "on_each_pair's_order": {"agree": 6, "disagree": 0}, "mean_difference": -0.118, "mean_absolute_difference_as_percent_of_the_mean_size": 3.6, "mean_absolute_difference_in_changes_between_members_as_percent_of_their_mean_size": 4.7}, "PBEsol against r²SCAN": {"on_each_member's_sign": {"agree": 4, "disagree": 0}, "on_each_pair's_order": {"agree": 6, "disagree": 0}, "mean_difference": -0.14, "mean_absolute_difference_as_percent_of_the_mean_size": 4.7, "mean_absolute_difference_in_changes_between_members_as_percent_of_their_mean_size": 5.0}}}, {"quantity": "shift from the substrate's own line, of a surface atom that the species has changed, in eV", "methods_and_checks": ["Plane-wave PAW DFT in VASP 6.6.1, as the difference of total energies with and without a core hole, corrected on a surface for the hole's periodic images. Each functional takes the same structure, which r²SCAN+rVV10 in our DFT code relaxed, mostly from a learned potential's proposal. Each element's binding energies are tied to one measured line, so the functionals' agreement on their size shows little, and it's their changes between members that test them. The runs have a frozen core, and on our test molecules r²SCAN's 2p shifts of Al, Si, P and S were on average 6 to 7% larger than all-electron PySCF's, by up to 0.6 eV, and some metals' were off by as large a share or more. A small shift whose initial- and final-state parts nearly cancel can be off by a larger one. A member with unlike atoms of an element gives the sort that its note names. Unless the quantity names an element, that atom can be of another element from one member to the next, as the one that binds comes first. Outside metals each face has its own zero, its vacuum level, so a change of binding energy between faces includes that of their potentials, and spectra wouldn't show it as it stands. Members can differ in their site and coverage, and their own records have the known errors."], "members": [{"member": "F2", "note": "2p3/2 of surface Si bonded to Cl and 2 Ge, and to F of the species", "r²SCAN": 1.79, "HSE06": 1.78, "PBEsol": 1.61}, {"member": "NF3", "note": "3d5/2 of surface Ge bonded to Cl and Si, and to F and N of the species", "r²SCAN": 1.76, "HSE06": 1.8, "PBEsol": 1.59}, {"member": "ClF3", "note": "2p3/2 of surface Si bonded to Cl and Ge, and to F and Cl of the species", "r²SCAN": 2.85, "HSE06": 2.83, "PBEsol": 2.57}, {"member": "XeF2", "note": "2p3/2 of surface Si bonded to Cl, Si and Ge, and to 2 F of the species; its sort is unchecked against measurements", "r²SCAN": 2.37, "HSE06": 2.37, "PBEsol": 2.11}], "agreement": {"margin": 0.1, "all methods": {"on_each_member's_sign": {"agree": 4, "disagree": 0}, "on_each_pair's_order": {"agree": 5, "disagree": 0, "too_close_to_tell": 1}}, "HSE06 against r²SCAN": {"on_each_member's_sign": {"agree": 4, "disagree": 0}, "on_each_pair's_order": {"agree": 5, "disagree": 0, "too_close_to_tell": 1}, "mean_difference": 0.0025, "mean_absolute_difference_as_percent_of_the_mean_size": 0.8, "mean_absolute_difference_in_changes_between_members_as_percent_of_their_mean_size": 4.9}, "PBEsol against r²SCAN": {"on_each_member's_sign": {"agree": 4, "disagree": 0}, "on_each_pair's_order": {"agree": 5, "disagree": 0, "too_close_to_tell": 1}, "mean_difference": -0.223, "mean_absolute_difference_as_percent_of_the_mean_size": 10.1, "mean_absolute_difference_in_changes_between_members_as_percent_of_their_mean_size": 10.6}}}]}